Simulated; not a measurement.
{"formula": "YPO4", "space_group": "I4_1/amd", "property": "vacancy", "of": {"defect": "P vacancy", "charge": 0}, "method": {"name": "r²SCAN supercell, relaxed in a fixed cell", "program": "dft", "known_error": "In 25 pure metals the vacancy's energy was 0.3 eV from the measured one on average and up to 1.1 eV off, and five vacancies other than O's in compounds with a gap were 0.2 to 1.1 eV too low; no alloy or metallic compound was checked, and of magnetic compounds only two oxides, whose O vacancies were 0.3 and 0.9 eV too high."}, "notes": ["It is in a supercell of 96 atoms that repeats every 11.5 Å.", "In the compound the chemical potential of P is at most its element's, and wherever it is lower, the vacancy costs less by as much.", "Only the neutral defect was calculated, though in a crystal with a gap a charged one may cost less.", "The remaining notes are on the crystal's structure and ground state.", "The gap in r²SCAN is typically 20 to 30% too narrow, by our tests."], "caution": "The crystal's structure or ground state is in some doubt; see the notes after the results.", "values": {"formation_energy_with_its_atom_put_in_its_element_eV": 14.03, "the_same_with_no_atom_moved_eV": 17.59, "element_as": "black P (space group Cmce; measured enthalpies usually start from red P or else from white P, which lies higher)", "change_of_net_moment_muB": 1.0}, "structure": {"origin_choice": 2, "cell": {"a": 6.904, "c": 6.026}, "sites": [["Y", "4a", 0, 0.75, 0.125], ["P", "4b", 0, 0.25, 0.375], ["O", "16h", 0, 0.0754, 0.2157]], "relaxed_in": "r²SCAN", "starting_structure": "a measured one from the Crystallography Open Database"}, "ground_state": {"method": "r²SCAN", "program": "dft", "energy_above_hull_meV_per_atom": 0, "magnetic_order": "none"}, "notes_on_the_results": {"notes": ["Relaxing moves the nearest atoms: 4 O by between 1.11 Å inwards and 0.28 Å outwards. That counts only the distance from the site, and the whole move is up to 1.55 Å. The distances that shorten by 0.4 Å or more, to under 3.6 Å, are 2 O–O from 2.57 to 1.37 Å, 1 O–Y from 4.15 to 2.82 Å, 1 O–O from 3.58 to 2.91 Å and 1 O–O from 4.86 to 3.38 Å.", "The crystal's gap in r²SCAN is 6.59 eV, and the vacancy leaves 2.0 electrons in it, about 0.5 eV above the valence band, and 4.0 electrons in it, about 1.0 eV above the valence band, and 1.0 empty states in it, about 2.4 eV above the valence band, and 2.0 empty states in it, about 5.3 eV above the valence band, and 2.0 empty states in it, about 6.2 eV above the valence band. Further empty levels lie down to about 0.1 eV under the conduction band.", "A learned potential (PET-OMat) gave DFT its first guess. It also pushed the atoms around this vacancy to look for other minima, and the lowest that it reached in that way led DFT to the form that counts. Such a search can miss a still lower one. Five further starting structures for DFT had a new bond or two between the vacancy's anions, or one anion moved into the empty site. Those gave no clearly lower form. Also relaxed: the same site from a starting structure with an anion in the empty site, 0.10 eV higher (its largest move is O's 1.53 Å, its shortest new contact is O–O at 1.39 Å and its highest filled level lies about 1.2 eV above the valence band); the same site from a starting structure with bonded anions, 1.07 eV higher (its largest move is O's 0.73 Å, its shortest new contact is O–O at 1.40 Å and its highest filled level lies about 2.0 eV above the valence band); the same site from a starting structure with bonded anions, 1.26 eV higher (its largest move is O's 0.99 Å, its shortest new contact is O–O at 1.23 Å and its highest filled level lies about 1.1 eV above the valence band); the same site from a starting structure with bonded anions, 1.28 eV higher; the same site from the undistorted crystal, 3.48 eV higher.", "The remaining notes are on the crystal's structure and ground state.", "Learned potentials relaxed some other structures of this formula and put them higher, and DFT didn't calculate them, so one may still be lower."]}, "run_times": {"this_property": ["The learned potential PET-OMat, relaxations of a supercell with a vacancy (95 atoms, 1 defect position): 2.5 min on 16 vCPUs (AMD EPYC).", "r²SCAN relaxation in a fixed cell, 15 runs (4 k-points): from 19 s (95 atoms, 7 steps) to 62 s (95 atoms, spin-polarised, 8 steps) on 16 vCPUs (AMD EPYC), summing to 8.6 min.", "r²SCAN single point, 17 runs (95 atoms, spin-polarised): from 18 s (4 k-points) to 1.9 min (3×3×3 k-mesh) on 16 vCPUs (AMD EPYC), summing to 9.8 min.", "r²SCAN single point, 2 runs (12 atoms): 5 s (32 k-points) and 8 s (6×6×6 k-mesh) on 4 vCPUs (AMD EPYC).", "Together these used 5.6 vCPU-hours.", "Its runs, timed or not, include those on the perfect crystal, but not any shared ones behind its element's energy."]}}